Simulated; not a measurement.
{"material": "amorphous SiO₂/largely crystalline HfO₂ with an oxide layer of 75% Al and 25% Ge", "family": "dipole layers between amorphous silica and largely crystalline hafnia", "design": {"dopant": "Ge", "codopant": "Al", "share": 75}, "added_cations_1e14_per_cm2": {"Al": 5.44, "Ge": 1.81}, "method": "Learned potentials made this structure. NEP89 quenched the two films, and PET-MAD relaxed them, and then, with every mass set to 25 u, melted the middle of the stack at 5000 K, held it at 3200 K for 4.5 ps, cooled it to 1400 K in 9 ps and then to 100 K, and relaxed it. r²SCAN at 500 eV (PAW, Γ point, dipole correction) then relaxed it for up to 12 steps, towards 0.12 eV/Å. Atoms tagged 0 stayed where the potentials put them, and those tagged 2 moved as one body. The undoped stacks' and crystalline oxides' values were calculated beforehand in the DFT code, with the same PAW files. A threshold shift is the vacuum step of a blank, which is the same stack with a layer of HfO₂, less this stack's.", "check_against_measurements": "This method missed its check: for six elements, differences between mean shifts were 0.32 V off, where 0.25 was allowed and predicting no change gives 0.44. That supports a large change's direction, and not its size. The other quantities are unchecked. Measured with Al alone, in other stacks: +40 mV for each 10¹⁴/cm² (Suarez-Segovia et al., IEEE Electron Device Letters), and +0.12 V for 0.56 nm of its oxide (Zheng et al., IEEE Transactions on Electron Devices, 2022). No measured shift was compared for Ge.", "limits": "There is no silicon channel, gate metal or fixed charge, and the layer was put at the interface by hand. The potentials have no explicit long-range electrostatics. PET-MAD's energies favour large dipoles more than r²SCAN's do, so it probably exaggerates differences between layers. The slab's free faces can set its gap. The melt's height is fixed by an assumed volume for each oxide, which the added thickness mostly repeats.", "note": "This is one small glass. Its step scatters from glass to glass by 0.6 to 1.2 V, depending on the layer, so only the mean of many is a prediction. A state's shares are as the DFT code divides it among the atoms, and another division would give other shares.", "zero_of_the_shifts": "The blank only adds HfO₂ to HfO₂, which should shift nothing, yet its vacuum step lies 0.26 ± 0.05 V from that of the stack with no layer, for an unknown cause. So the zero of these shifts is unsure by about that much, and those from the blank were mostly more negative than the measured ones.", "threshold_shift_of_all_cells_V": {"mean": 0.224, "standard_error": 0.083, "cells": 125, "mean_from_the_stack_with_no_layer": 0.476}, "r2SCAN": {"vacuum_step_hafnia_less_silica_eV": -2.383, "slab_gap_eV": 3.775, "highest_filled_state_shares": {"O": 0.95, "Si": 0.0, "Hf": 0.03, "Al": 0.02, "Ge": 0.0}, "lowest_empty_state_shares": {"O": 0.39, "Si": 0.0, "Hf": 0.61, "Al": 0.0, "Ge": 0.0}, "threshold_shift_V": 1.212, "largest_force_left_eV_per_angstrom": 0.091, "dopants": {"Al": {"effective_coordination_number": 4.25, "oxygen_bond_angstrom": 1.827, "share_of_its_oxygens_on_Si": 0.11, "share_of_its_oxygens_on_Hf": 0.72}, "Ge": {"effective_coordination_number": 4.38, "oxygen_bond_angstrom": 1.792, "share_of_its_oxygens_on_Si": 0.33, "share_of_its_oxygens_on_Hf": 0.44}}, "Si_O_Si_bridges": 45, "oxygens_on_one_Si": 6, "O_O_bonds": 0}, "structure_from_the_learned_potentials": {"cell_angstrom": [10.5, 10.5, 29.0], "elements": "O O O O O Si Si O O O O O O O Si O O Si O O O Si Si Si Si O O Si O O O Si O Si O O O O O O O Si O O O Si O Si O O Si Si O O Si O Si O O Si Si O O O Si O Si O O Si O Si Hf Hf Hf Hf Hf O O O O Hf O O Hf O Hf Hf Hf O O O O Hf O Hf O O O O O O O O O O O O O O O Hf Hf O Hf O Hf O O O Hf O Hf O O O O Hf O Hf O Hf Hf Hf O O O O O O O O O Hf Al Al O O O Al Ge O Ge O O O Al O O O O Al O O Al", "tags": "111011110011111000011110100010110000011011011000010000010010110001100001212121212122212122111222111222212211211212212212111122111111212212212211111111111111111111111", "positions_angstrom": [[3.525, 8.637, 13.583], [2.606, 8.55, 10.977], [2.05, 4.953, 10.344], [6.349, 4.383, 5.971], [6.982, 8.949, 9.539], [3.876, 8.764, 12.008], [1.31, 5.344, 11.772], [4.948, 7.622, 11.607], [3.03, 7.819, 6.324], [0.044, 4.913, 8.702], [0.053, 0.264, 10.185], [8.102, 3.622, 12.228], [7.897, 9.862, 12.008], [5.968, 5.137, 11.7], [0.34, 8.065, 12.962], [4.617, 9.996, 6.492], [5.6, 1.878, 5.978], [1.66, 4.864, 8.758], [2.139, 3.711, 7.726], [0.689, 6.876, 11.903], [7.52, 7.318, 11.546], [6.572, 3.628, 11.706], [2.499, 9.247, 9.513], [7.954, 4.515, 6.236], [6.125, 6.618, 11.101], [3.749, 8.804, 8.672], [10.024, 2.492, 7.657], [2.183, 3.877, 6.105], [6.514, 2.984, 10.202], [4.959, 3.397, 8.051], [1.212, 1.616, 18.102], [9.521, 3.15, 11.638], [3.728, 3.622, 5.675], [8.817, 10.15, 6.372], [9.662, 0.844, 5.64], [1.021, 2.878, 5.51], [1.15, 9.013, 8.67], [4.29, 10.33, 11.702], [6.23, 6.482, 9.475], [2.187, 6.271, 8.163], [0.094, 4.297, 11.91], [3.339, 0.953, 10.958], [5.723, 0.973, 8.45], [9.413, 8.518, 10.141], [2.707, 0.333, 9.61], [6.803, 7.678, 8.522], [1.872, 5.429, 5.696], [10.202, 9.527, 9.154], [5.679, 7.827, 7.353], [2.01, 1.271, 11.845], [5.149, 3.364, 6.423], [10.038, 2.383, 6.029], [9.385, 9.998, 7.873], [8.171, 4.303, 7.851], [5.798, 0.552, 6.868], [4.163, 2.205, 10.369], [9.48, 3.697, 8.599], [8.848, 3.365, 5.489], [9.996, 1.712, 12.257], [4.233, 8.568, 7.158], [7.956, 8.738, 10.86], [9.294, 3.028, 10.033], [7.244, 10.468, 6.488], [8.555, 5.945, 5.719], [9.135, 7.288, 6.438], [2.287, 5.154, 13.042], [5.348, 2.366, 9.258], [8.223, 7.359, 7.797], [0.26, 7.228, 6.616], [1.817, 6.752, 6.651], [8.934, 8.699, 5.637], [0.525, 0.568, 11.71], [0.94, 1.344, 23.075], [5.178, 4.57, 19.422], [3.534, 3.094, 21.99], [9.975, 8.416, 19.367], [8.782, 6.594, 21.966], [3.856, 3.078, 19.79], [2.418, 4.843, 21.694], [3.943, 4.866, 17.815], [7.663, 4.845, 21.682], [2.639, 3.025, 17.81], [4.905, 3.098, 23.463], [7.347, 10.088, 23.5], [6.199, 1.342, 23.086], [8.951, 10.152, 19.923], [3.535, 6.596, 21.987], [10.251, 5.089, 19.379], [8.78, 10.094, 21.965], [2.091, 3.092, 23.511], [5.382, 4.006, 15.272], [1.346, 9.215, 16.332], [3.63, 10.165, 19.808], [6.2, 4.844, 23.083], [10.149, 3.094, 23.441], [0.944, 4.841, 23.076], [10.369, 4.818, 14.868], [6.588, 10.316, 16.726], [0.946, 6.117, 16.792], [4.944, 1.35, 21.504], [4.945, 8.344, 21.503], [7.348, 6.594, 23.497], [2.09, 6.594, 23.503], [3.852, 1.297, 17.811], [7.664, 8.343, 21.679], [10.191, 1.347, 21.485], [6.459, 2.791, 19.288], [9.192, 3.166, 19.756], [10.192, 8.348, 21.487], [6.578, 4.766, 17.902], [3.82, 9.508, 16.06], [6.201, 8.341, 23.081], [5.432, 5.567, 16.363], [7.348, 3.095, 23.499], [0.943, 8.345, 23.074], [8.939, 6.622, 19.85], [3.533, 10.097, 21.986], [4.904, 10.097, 23.458], [3.147, 8.272, 18.248], [2.089, 10.094, 23.507], [2.466, 10.19, 17.913], [9.195, 4.643, 17.661], [5.191, 1.168, 19.405], [6.146, 9.995, 19.442], [10.15, 6.595, 23.441], [4.904, 6.596, 23.463], [1.562, 4.427, 18.835], [4.895, 8.427, 19.347], [9.196, 8.971, 17.609], [2.449, 6.375, 18.084], [4.101, 6.454, 19.821], [1.75, 5.191, 14.947], [8.781, 3.095, 21.966], [10.021, 1.189, 19.221], [2.416, 1.346, 21.691], [10.192, 4.842, 21.489], [8.637, 1.711, 17.71], [2.419, 8.348, 21.693], [4.942, 4.849, 21.504], [0.86, 9.912, 19.131], [10.148, 10.1, 23.44], [7.663, 1.343, 21.688], [8.937, 10.006, 15.292], [7.323, 8.264, 16.468], [7.927, 3.389, 18.294], [5.345, 10.185, 15.393], [7.481, 2.101, 15.191], [3.312, 6.695, 15.881], [6.571, 9.12, 14.566], [7.995, 0.823, 16.251], [2.748, 8.35, 15.175], [4.851, 1.206, 14.802], [5.919, 2.516, 14.505], [6.677, 6.676, 15.477], [9.336, 8.094, 13.51], [0.61, 9.649, 12.548], [10.119, 8.752, 16.022], [5.976, 7.609, 17.844], [9.132, 7.233, 16.017], [0.912, 6.889, 19.314], [2.365, 3.624, 15.992], [9.771, 5.625, 16.259], [1.208, 7.667, 14.371], [5.753, 2.765, 12.787], [8.105, 9.336, 13.67]]}, "structure_after_r2SCAN": {"cell_angstrom": [10.5, 10.5, 29.0], "elements": "O O O O O Si Si O O O O O O O Si O O Si O O O Si Si Si Si O O Si O O O Si O Si O O O O O O O Si O O O Si O Si O O Si Si O O Si O Si O O Si Si O O O Si O Si O O Si O Si Hf Hf Hf Hf Hf O O O O Hf O O Hf O Hf Hf Hf O O O O Hf O Hf O O O O O O O O O O O O O O O Hf Hf O Hf O Hf O O O Hf O Hf O O O O Hf O Hf O Hf Hf Hf O O O O O O O O O Hf Al Al O O O Al Ge O Ge O O O Al O O O O Al O O Al", "tags": "111011110011111000011110100010110000011011011000010000010010110001100001212121212122212122111222111222212211211212212212111122111111212212212211111111111111111111111", "positions_angstrom": [[3.569, 8.777, 13.609], [2.616, 8.51, 10.983], [2.05, 4.943, 10.323], [6.349, 4.383, 5.971], [6.96, 8.979, 9.502], [3.888, 8.773, 11.996], [1.2, 5.353, 11.663], [4.948, 7.608, 11.656], [3.03, 7.819, 6.324], [0.044, 4.913, 8.702], [0.034, 0.293, 10.146], [8.058, 3.514, 12.253], [7.921, 9.956, 11.902], [6.056, 5.168, 11.752], [0.302, 8.071, 12.818], [4.617, 9.996, 6.492], [5.6, 1.878, 5.978], [1.66, 4.864, 8.758], [2.139, 3.711, 7.726], [0.469, 6.859, 11.742], [7.522, 7.426, 11.594], [6.549, 3.62, 11.687], [2.497, 9.224, 9.514], [7.954, 4.515, 6.236], [6.155, 6.646, 11.148], [3.749, 8.804, 8.672], [10.024, 2.492, 7.657], [2.183, 3.877, 6.105], [6.493, 3.02, 10.175], [4.959, 3.397, 8.051], [0.806, 1.55, 17.85], [9.467, 3.104, 11.603], [3.728, 3.622, 5.675], [8.817, 10.15, 6.372], [9.662, 0.844, 5.64], [1.021, 2.878, 5.51], [1.15, 9.013, 8.67], [4.311, 10.321, 11.643], [6.267, 6.509, 9.525], [2.187, 6.271, 8.163], [0.017, 4.284, 11.793], [3.34, 0.951, 10.935], [5.723, 0.973, 8.45], [9.404, 8.522, 10.133], [2.674, 0.311, 9.618], [6.803, 7.678, 8.522], [1.872, 5.429, 5.696], [10.202, 9.527, 9.154], [5.679, 7.827, 7.353], [2.02, 1.267, 11.838], [5.149, 3.364, 6.423], [10.038, 2.383, 6.029], [9.385, 9.998, 7.873], [8.171, 4.303, 7.851], [5.798, 0.552, 6.868], [4.139, 2.199, 10.326], [9.48, 3.697, 8.599], [8.848, 3.365, 5.489], [10.005, 1.701, 12.242], [4.233, 8.568, 7.158], [7.941, 8.797, 10.797], [9.229, 2.991, 10.007], [7.244, 10.468, 6.488], [8.555, 5.945, 5.719], [9.135, 7.288, 6.438], [2.182, 5.168, 12.916], [5.342, 2.367, 9.242], [8.223, 7.359, 7.797], [0.26, 7.228, 6.616], [1.817, 6.752, 6.651], [8.934, 8.699, 5.637], [0.534, 0.585, 11.658], [0.513, 1.294, 22.768], [4.781, 4.495, 19.128], [3.108, 3.044, 21.683], [9.53, 8.358, 19.042], [8.356, 6.544, 21.66], [3.45, 3.011, 19.518], [1.991, 4.792, 21.387], [3.533, 4.786, 17.581], [7.236, 4.795, 21.375], [2.219, 2.97, 17.574], [4.478, 3.048, 23.156], [6.92, 10.038, 23.193], [5.772, 1.292, 22.779], [8.517, 10.088, 19.625], [3.108, 6.546, 21.68], [9.795, 5.028, 19.07], [8.354, 10.044, 21.659], [1.665, 3.041, 23.204], [4.801, 3.985, 15.034], [0.961, 9.128, 15.987], [3.188, 10.137, 19.51], [5.773, 4.794, 22.776], [9.723, 3.043, 23.135], [0.517, 4.791, 22.77], [10.067, 4.861, 14.527], [6.173, 10.213, 16.427], [0.557, 6.097, 16.521], [4.518, 1.3, 21.198], [4.518, 8.294, 21.196], [6.922, 6.544, 23.191], [1.663, 6.544, 23.197], [3.432, 1.263, 17.517], [7.237, 8.293, 21.372], [9.765, 1.297, 21.178], [6.031, 2.71, 18.944], [8.737, 3.138, 19.462], [9.766, 8.298, 21.18], [6.183, 4.714, 17.619], [3.508, 9.476, 15.981], [5.774, 8.291, 22.775], [4.98, 5.561, 16.113], [6.921, 3.045, 23.193], [0.517, 8.295, 22.767], [8.479, 6.57, 19.536], [3.106, 10.047, 21.679], [4.477, 10.047, 23.151], [2.646, 8.22, 18.037], [1.662, 10.044, 23.2], [2.04, 10.16, 17.634], [8.806, 4.559, 17.314], [4.763, 1.109, 19.092], [5.689, 9.92, 19.132], [9.724, 6.545, 23.134], [4.477, 6.545, 23.156], [1.128, 4.376, 18.596], [4.435, 8.365, 19.048], [8.77, 8.922, 17.284], [2.026, 6.305, 17.878], [3.647, 6.398, 19.546], [1.449, 5.17, 14.743], [8.354, 3.045, 21.66], [9.612, 1.12, 18.951], [1.99, 1.296, 21.385], [9.765, 4.792, 21.182], [8.249, 1.627, 17.494], [1.992, 8.298, 21.386], [4.516, 4.798, 21.197], [0.409, 9.844, 18.817], [9.721, 10.05, 23.133], [7.236, 1.293, 21.382], [8.602, 10.179, 15.079], [6.894, 8.177, 16.237], [7.501, 3.322, 17.933], [4.959, 10.059, 15.022], [6.954, 2.241, 15.301], [3.017, 6.646, 15.766], [6.348, 9.086, 14.272], [7.553, 0.791, 16.069], [2.508, 8.312, 15.05], [4.494, 1.114, 14.486], [5.482, 2.514, 14.381], [6.198, 6.658, 15.18], [9.417, 8.32, 13.675], [0.626, 9.627, 12.419], [9.686, 8.732, 15.634], [5.525, 7.489, 17.588], [8.677, 7.156, 15.768], [0.449, 6.824, 19.044], [1.93, 3.562, 15.778], [9.398, 5.578, 15.941], [1.28, 7.488, 14.028], [5.629, 2.744, 12.666], [7.94, 9.415, 13.544]]}, "run_times": ["melt and quench of 2 cells with the learned potential PET-MAD, 64 runs (165 atoms): 2,256 to 6,742 s each on 4 vCPUs (AMD EPYC, Intel Xeon).", "r²SCAN relaxation, 128 runs (165 atoms): 96 to 715 s each on 16 vCPUs (AMD EPYC, Intel Xeon).", "HSE06 single point, 4 runs (165 atoms): 383 to 537 s each on 16 vCPUs (AMD EPYC)."]}